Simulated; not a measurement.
{"formula": "SrV3O8", "space_group": "C2/m", "property": "band gap", "method": {"name": "HSE06, without phonons or spin–orbit coupling", "program": "dft", "known_error": "In our tests on seven magnetic oxides of Ti or V, HSE06's gap was 0.9 to 2.2 eV wider than the measured one."}, "notes": ["The least direct gap is taken within one spin.", "HSE06 can hold up moments and open a false gap in a compound that is really a metal, as many with one d electron or a mixed valence are.", "Coordinates of k are in the reciprocal axes of the conventional cell.", "The remaining notes are on the crystal's structure and ground state.", "r²SCAN+U can choose the wrong magnetic order, or give one to a crystal that really has none.", "A U can give moments to a compound with one d electron that really has none, as it does the metal SrVO₃, and VO₂, whose ions really pair."], "caution": "The crystal's structure or ground state is in some doubt; see the notes after the results.", "values": {"band_gap_eV": 2.4, "gap_type": "indirect", "valence_top_at": "zone-boundary point k = (0.5, 0.5, −0.5)", "conduction_bottom_at": "Γ", "least_direct_gap_eV": 2.6, "least_direct_gap_at": "zone-boundary point k = (0, 0, 0.5)", "sizes_of_the_largest_moments_within_atomic_spheres_μB": {"V": 0.77}}, "structure": {"cell": {"a": 8.429, "b": 5.587, "c": 7.197, "beta": 93.03}, "sites": [["Sr", "2a", 0, 0, 0], ["V", "2c", 0, 0, 0.5], ["V", "4i", 0.3689, 0, 0.7169], ["O", "4i", 0.2158, 0, 0.5473], ["O", "4i", 0.3, 0, 0.927], ["O", "8j", -0.0198, 0.2412, 0.697]], "relaxed_in": "r²SCAN+U (U = 1 eV on V)", "starting_structure": "a calculated one from the Open Quantum Materials Database"}, "ground_state": {"method": "r²SCAN+U", "program": "dft", "energy_above_hull_meV_per_atom": 10, "band_gap_eV": 0.95, "magnetic_order": "ferromagnetic", "kind_of_order_is_decided_in_this_method": false}, "notes_on_the_results": {"notes": ["Both edges belong to the majority spin.", "The remaining notes are on the crystal's structure and ground state.", "The magnetic order is undecided, since the lowest states are too close to rank with confidence.", "The gap depends on the order: in r²SCAN+U and on the same k-points, another state, with opposed spins and no net moment, has a gap that is 0.17 eV wider."]}, "run_times": {"this_property": ["HSE06 single point with band energies (12 atoms, 48 k-points, bands at 5 k-points, spin-polarised): 27 s on 16 vCPUs (AMD EPYC)."]}}